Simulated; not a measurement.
{"material": "amorphous As₈Se₉₂", "family": "infrared chalcogenide glasses", "design": {"base": "Se", "second": "As", "second_percent": 8, "third": null, "third_percent": 0, "fourth": null, "fourth_percent": 0}, "nominal_atomic_percent": {"As": 8.0, "Se": 92.0}, "method": "One cell of this glass, which learned potentials quenched from the melt and DFT then relaxed. One cell's values scatter about the glass's. The melts were cooled under a load, which was chosen to bring six trial glasses near their measured densities. So fast a quench leaves more disorder than a real glass has, and the composition may really crystallise or unmix. VASP then calculated the cells in r²SCAN+rVV10 at one k-point, without spin. A cell counts as relaxed if no force is over 0.15 eV/Å. A learned potential proposes how the ions follow a strain or a field, and directions in which it slides are pinned. That can leave one cell's modulus a fifth too high. The moduli are Voigt's averages, an upper bound. Neighbours are counted within 0.4 Å of the sum of their covalent radii but not across four-membered rings, and their means are over the atoms. The mean bond length averages each kind of bond's median. The formation energy is from the elements' crystals and molecules, whose runs had their own cutoff and k-meshes, with no correction. The electrons' responses are plain r²SCAN's. The spectrum is of independent electrons on a finer mesh, with the empty bands raised by HSE06's shift. Tauc's line is fitted where α is 100,000 to 400,000 per cm. The index is at 1550 nm, from that spectrum alone. The index leaves out the defects' absorption, below the Tauc gap or under 0.25 eV in r²SCAN. A nearly gapless cell's index can be a fifth from the others'.", "check_against_measurements": {"summary": "Against measurements on chalcogenide films and glasses, this method's mean error, and its root-mean-square error in a change, were: density 3% low and 4% (32 cases, and 1 with no value); Young's modulus 14% low and 20% (32 cases); index 7% high and 11% (18 cases); dielectric constant κ 4% high and 24% (8 cases, and 2 with no value); Tauc gap 22% low and 29% (27 cases). Over amorphous materials of all sorts, they were 1% high and 2% for 50 bond lengths, and 1% high and 13% for 53 coordination numbers. Between like materials the Tauc gap did no better than predicting no change. There were too few cases to judge dielectric constant κ. No formation energy or thermal conductivity was compared.", "properties": {"density": {"bar": "met", "least_change_taken_as_resolved": "10%"}, "Young's modulus": {"bar": "missed, with an error in a change of 20%, against a bar of 13% and 44% for predicting no change", "least_change_taken_as_resolved": "22%"}, "refractive index": {"bar": "missed, with an error in a change of 11%, against a bar of 3.5% and 22% for predicting no change", "least_change_taken_as_resolved": "13%"}, "mean bond length": {"bar": "missed, with an error in a change of 2.7% among films, against a bar of 2% and 22% for predicting no change", "least_change_taken_as_resolved": "4%"}, "mean coordination number": {"bar": "missed, with an error in a change of 13% (15% among films), against a bar of 10% and 69% for predicting no change", "least_change_taken_as_resolved": "17%"}}, "failed": {"Tauc gap, between like materials": "an error in a change of 29%, against a bar of 9% and 24% for predicting no change"}}, "atoms_in_the_cell": {"As": 8, "Se": 92}, "density_g_per_cm3": 4.168, "youngs_modulus_gpa": 10.443, "mean_coordination": 2.1, "mean_bond_length_angstrom": 2.374, "formation_energy_ev_per_atom": 0.069, "static_dielectric_constant": 10.98, "refractive_index": 2.666, "tauc_gap_ev": 1.376, "bulk_modulus_gpa": 10.178, "shear_modulus_gpa": 3.929, "electronic_dielectric_constant": 7.022, "hse06_gap_between_levels_at_gamma_ev": 1.744, "failures": [], "structure_from_the_learned_potential": {"cubic_cell_side_angstrom": 14.625, "positions_angstrom": {"As": [[1.408, 7.083, 10.958], [10.914, 3.294, 4.214], [3.779, 7.64, 5.133], [14.453, 10.71, 8.784], [5.739, 9.946, 13.659], [2.581, 10.972, 4.36], [0.432, 3.923, 9.934], [3.553, 13.469, 6.762]], "Se": [[14.069, 3.087, 7.859], [7.141, 8.088, 13.041], [0.75, 6.499, 1.367], [5.723, 2.184, 10.572], [1.853, 9.497, 7.96], [11.632, 6.855, 14.482], [4.688, 4.998, 0.626], [8.049, 10.328, 5.144], [9.342, 7.582, 10.061], [14.5, 1.984, 2.078], [8.587, 8.425, 1.77], [4.482, 7.135, 1.457], [13.016, 7.093, 9.189], [13.835, 11.721, 6.682], [14.409, 11.992, 13.298], [13.83, 8.549, 4.661], [2.89, 11.339, 0.705], [9.053, 12.285, 5.943], [10.791, 2.696, 1.877], [2.044, 5.542, 12.652], [12.749, 8.44, 12.902], [10.878, 11.277, 0.745], [8.49, 4.855, 14.489], [2.505, 0.73, 11.642], [4.554, 11.636, 5.565], [4.049, 10.36, 2.46], [0.058, 10.233, 11.843], [12.587, 5.057, 4.149], [9.906, 2.605, 7.161], [8.722, 5.858, 4.536], [13.562, 0.918, 8.563], [9.769, 10.305, 2.586], [7.147, 8.098, 10.623], [13.831, 6.233, 7.217], [8.362, 8.788, 6.904], [10.989, 9.888, 12.341], [10.636, 9.566, 10.046], [11.762, 1.477, 10.997], [12.26, 12.904, 12.779], [9.492, 2.134, 11.552], [1.892, 5.659, 9.056], [3.378, 9.485, 13.164], [6.823, 12.809, 8.27], [8.529, 14.073, 1.25], [7.06, 4.219, 3.964], [12.6, 0.63, 12.978], [2.706, 3.859, 1.481], [8.679, 13.534, 11.412], [8.116, 14.451, 9.159], [14.543, 14.351, 1.256], [11.691, 5.899, 6.15], [12.547, 9.783, 6.13], [4.38, 13.157, 0.07], [3.41, 2.611, 10.547], [2.869, 2.891, 6.934], [10.666, 4.945, 13.5], [2.785, 3.774, 4.732], [13.189, 9.241, 2.443], [8.326, 1.253, 6.165], [13.271, 5.288, 10.78], [6.453, 2.583, 12.722], [11.096, 12.505, 4.692], [4.575, 13.215, 8.931], [8.001, 2.087, 3.906], [8.024, 11.348, 11.149], [0.837, 14.201, 7.908], [6.87, 4.977, 12.853], [2.031, 5.992, 4.916], [4.995, 14.147, 2.073], [0.653, 8.854, 1.516], [5.723, 11.31, 11.69], [14.349, 13.154, 3.243], [9.865, 6.651, 2.635], [9.578, 4.186, 10.403], [12.899, 3.21, 0.945], [1.994, 13.263, 3.911], [12.138, 1.364, 5.034], [5.542, 7.115, 3.585], [5.049, 6.729, 6.969], [5.11, 2.22, 7.02], [0.81, 12.693, 9.726], [8.378, 3.963, 8.441], [3.705, 8.126, 11.077], [3.214, 1.802, 0.538], [10.953, 14.509, 3.55], [3.527, 9.995, 9.476], [8.987, 12.333, 14.396], [6.153, 8.688, 7.692], [5.043, 0.349, 5.602], [14.617, 5.935, 13.858], [6.979, 13.096, 2.728], [1.47, 1.588, 13.523]]}}, "structure_relaxed_by_dft": {"cubic_cell_side_angstrom": 14.632, "positions_angstrom": {"As": [[1.326, 7.259, 10.997], [10.845, 3.129, 4.295], [3.645, 7.724, 5.275], [14.242, 11.388, 8.996], [5.559, 10.149, 13.701], [2.243, 11.262, 4.432], [0.842, 3.958, 9.619], [3.524, 13.594, 6.902]], "Se": [[14.436, 3.51, 7.462], [6.684, 8.069, 13.249], [1.043, 6.7, 1.201], [5.827, 1.413, 10.852], [1.085, 9.477, 8.383], [11.613, 6.792, 14.364], [4.973, 5.669, 0.52], [7.795, 10.151, 4.983], [9.006, 7.246, 10.372], [0.071, 2.532, 2.44], [8.485, 8.28, 1.76], [4.509, 7.624, 1.685], [12.631, 6.47, 9.815], [14.208, 12.025, 6.319], [0.358, 12.351, 13.03], [14.118, 8.479, 4.735], [2.763, 11.372, 0.971], [8.635, 12.261, 5.604], [10.935, 2.706, 1.896], [2.167, 5.604, 12.51], [12.616, 8.278, 12.816], [11.002, 10.938, 0.833], [8.457, 4.961, 14.119], [2.29, 0.872, 11.893], [3.911, 11.324, 6.186], [4.065, 10.731, 2.774], [0.109, 10.638, 11.469], [12.51, 4.895, 4.479], [9.969, 2.31, 7.119], [8.681, 5.682, 4.426], [13.639, 1.472, 8.224], [9.741, 10.077, 2.642], [6.797, 7.876, 10.858], [13.153, 6.691, 7.576], [8.171, 8.744, 6.841], [10.946, 9.789, 12.175], [10.358, 9.147, 9.992], [11.537, 0.638, 10.802], [12.886, 13.222, 13.609], [9.588, 1.797, 11.447], [1.838, 6.078, 8.968], [3.151, 9.736, 13.356], [6.821, 12.71, 8.091], [8.695, 13.822, 0.865], [6.981, 4.059, 4.066], [12.901, 0.758, 12.707], [3.269, 4.256, 1.566], [8.937, 12.933, 11.151], [8.28, 14.161, 9.04], [0.076, 0.336, 1.528], [11.324, 5.96, 6.24], [13.021, 9.992, 6.12], [4.065, 13.256, 0.028], [3.631, 2.25, 10.539], [3.169, 2.915, 7.014], [10.771, 4.82, 13.394], [3.116, 3.88, 4.805], [13.191, 8.943, 2.575], [8.368, 1.006, 6.054], [13.443, 4.432, 10.804], [6.463, 2.243, 12.914], [10.92, 12.353, 4.841], [4.694, 13.353, 8.984], [7.975, 1.954, 3.848], [7.821, 10.961, 10.873], [0.854, 0.022, 7.641], [6.921, 4.548, 12.446], [2.029, 5.917, 5.032], [5.112, 14.167, 1.864], [0.462, 8.987, 1.238], [5.567, 11.275, 11.579], [14.431, 13.661, 3.445], [9.675, 6.36, 2.4], [9.85, 3.852, 10.282], [13.021, 3.575, 1.214], [2.123, 13.605, 4.004], [12.09, 1.129, 5.031], [5.479, 7.223, 3.832], [4.948, 6.852, 7.125], [5.34, 2.064, 6.931], [1.034, 13.257, 9.517], [8.485, 3.703, 8.421], [3.47, 8.509, 11.122], [3.418, 2.199, 0.567], [11.139, 14.226, 3.466], [3.139, 10.057, 9.291], [9.267, 11.965, 14.217], [6.05, 8.787, 7.84], [5.112, 0.18, 5.524], [0.227, 5.784, 13.842], [7.053, 12.932, 2.306], [1.565, 2.198, 13.654]]}}, "run_times": ["melt and quench on a learned NEP in LAMMPS, and an anneal on PET-MAD-S 1.6, 6 runs (100 atoms): 980 to 1,199 s each on 4 vCPUs (AMD EPYC, Intel Xeon).", "r²SCAN+rVV10 relaxation in VASP, 6 runs (100 atoms): 389 to 2,600 s each on 16 vCPUs (AMD EPYC, Intel Xeon).", "r²SCAN response to a field in VASP, 4 runs (100 atoms): 1,420 to 2,636 s each on 16 vCPUs (AMD EPYC, Intel Xeon).", "r²SCAN+rVV10 force constants in VASP, 4 runs (100 atoms): 351 to 512 s each on 16 vCPUs (AMD EPYC).", "r²SCAN+rVV10 elastic constants in VASP, 6 runs (100 atoms): 729 to 1,267 s each on 16 vCPUs (AMD EPYC).", "HSE06 levels in VASP, 4 runs (100 atoms): 146 to 219 s each on 16 vCPUs (AMD EPYC).", "r²SCAN optical spectrum in VASP, 4 runs (100 atoms): 452 to 950 s each on 16 vCPUs (AMD EPYC, Intel Xeon)."]}